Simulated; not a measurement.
{"formula": "GdAl2", "space_group": "Fd-3m", "property": "relaxed structure and ground state", "method": {"name": "r²SCAN", "program": "dft", "in_general": "The crystal is relaxed with density functional theory in a plane-wave PAW code, using r²SCAN, a meta-GGA functional, with spin. DFT starts from a learned potential's guess (PET-MAD or PET-OMat) where that lies near the starting structure, and from the starting structure too where the guess goes far. A few collinear magnetic orders are tried wherever a moment survives, and the relaxation keeps the starting symmetry unless such an order lowers it. All this is at 0 K, for perfectly ordered crystals, without zero-point energy, spin–orbit coupling, a Hubbard U or long-range dispersion forces."}, "structure": {"origin_choice": 2, "cell": {"a": 7.889}, "sites": [["Gd", "8a", 0.125, 0.125, 0.125], ["Al", "16d", 0.5, 0.5, 0.5]], "relaxed_in": "r²SCAN", "starting_structure": "a calculated one from the Materials Project", "before_relaxation": {"space_group": "Fd-3m", "origin_choice": 2, "cell": {"a": 7.884}, "sites": [["Gd", "8a", 0.125, 0.125, 0.125], ["Al", "16d", 0.5, 0.5, 0.5]]}}, "values": {"volume_Å3_per_atom": 20.46, "density_g_per_cm3": 5.72, "formation_energy_eV_per_atom": -0.569, "cohesive_energy_eV_per_atom": 4.3, "band_gap_eV": 0.0, "magnetic_order": "ferromagnetic", "net_spin_moment_μB_per_formula_unit": 7.57, "largest_atomic_spin_moment_μB": 7.34}, "notes_on_the_results": {"notes": ["Relaxed GdAl₂: space group Fd-3m, 6 atoms in the primitive cell, 20.46 Å³ per atom, 5.72 g/cm³", "Neighbours: Gd has 12 Al at 3.27 Å and 4 Gd at 3.42 Å. Al has 6 Al at 2.79 Å and 6 Gd at 3.27 Å [icosahedron].", "Formation energy: −0.569 eV per atom, from ferromagnetic hcp Gd (space group P6_3/mmc) and fcc Al (space group Fm-3m).", "Magnetism: ferromagnetic, with a net moment of 7.57 μB per formula unit (μ₀M = 1.438 T). The moments within atomic spheres, whose radii are about 0.4 of each atom's shortest bond and so grow with it, are Gd 7.34, Al −0.04 μB.", "This is the lowest state found from six collinear starts. On the structure relaxed from parallel spins, rougher runs with fewer k-points give the states these energies in meV per Gd, by the share of Gd–Gd pairs that are opposed: parallel, 0; 1/4 at 3.42 Å and 7/12 at 6.54 Å, +19.3; 1/4 at 3.42 Å and 3/4 at 6.54 Å, +24; half at 3.42 Å and half at 6.54 Å, +37; all at 3.42 Å and all at 6.54 Å, +64. With each relaxed and with the full k-points, the best other state lies 21 meV per Gd higher. The list leaves out further states, from +77 up.", "Band gap (r²SCAN): none, so it is a metal. The density of states at the Fermi level, averaged over about 0.1 eV, is 0.34 per eV per atom. Its spin polarisation is 9%, in favour of the minority spin."]}, "run_times": {"this_calculation": ["r²SCAN single point, 7 runs (6 atoms, spin-polarised): from 9 s (432 k-points, light settings) to 21 s (1,024 k-points) on 4 vCPUs (AMD EPYC), summing to 90 s.", "r²SCAN single point, 6 runs (spin-polarised): from 4 s (12 atoms, 256 k-points, light settings) to 34 s (24 atoms, 256 k-points) on 16 vCPUs, summing to 70 s.", "r²SCAN relaxation (6 atoms, 7×7×7 k-mesh, spin-polarised, 4 steps): 17 s on 4 vCPUs (AMD EPYC).", "r²SCAN relaxation, 2 runs (spin-polarised): 8 s (12 atoms, 196 k-points, 5 steps) and 18 s (24 atoms, 90 k-points, 4 steps) on 16 vCPUs (AMD EPYC).", "r²SCAN single point with band energies (6 atoms, 1,024 k-points, bands at 72 k-points, spin-polarised): 33 s on 4 vCPUs (AMD EPYC).", "Together these used 35 vCPU-minutes."]}}